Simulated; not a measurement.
{"formula": "C10H6CdN12", "space_group": "I4_1/amd", "property": "one free layer's structure and bands, and the energy to peel it off the crystal", "method": {"name": "r²SCAN+rVV10, with HSE06 for the gap that is marked so", "program": "dft", "known_error": "In our tests its exfoliation energies lay within the wide scatter of measurements for three crystals and 35% under the one measurement for a fourth, the gaps of 11 monolayers were on average a fifth narrower than tunnelling spectra give on a substrate (which itself narrows them), and the ionisation energies of three dichalcogenides were within 0.15 eV of the usual values on a substrate, so that with the narrow gaps their affinities came out 0.4 to 0.6 eV too large, while wide-gap BN's ionisation energy was 1.5 eV too small. Those tests were all without HSE06."}, "notes": ["Here k is in the reciprocal vectors of the layer's cell.", "The layer's values leave out spin–orbit coupling.", "The shortest contact between the crystal's layers is N–H.", "The layer was relaxed with about 14 Å of vacuum between its images, keeping its symmetry, and wasn't tested for distortions or unstable vibrations. Its cell is converged to about 0.3% by its stress, with any steps made between relaxations in fixed cells.", "The space group and the ground state are the bulk crystal's, as are the sizes of the errors in the later notes, though their warnings about the method hold for the layer too.", "The remaining notes are on the crystal's structure and ground state.", "The gap in r²SCAN+rVV10 is typically 20 to 30% too narrow, by our tests."], "caution": "Some of these results are doubtful; see the notes after them.", "structure": {"free_layer": {"layer_group_in_its_standard_setting": "p-4m2", "cell": {"a": 6.448, "b": 6.448, "gamma": 90.0}, "columns": ["element", "x", "y", "height_Å"], "atoms": [["Cd", 0.0, 0.0, 0.0], ["C", 0.5, 0.0, -3.954], ["C", 0.3167, 0.0, -3.228], ["C", 0.6833, 0.0, -3.228], ["C", 0.5, 0.0, -1.3], ["C", 0.0, 0.5, -0.152], ["C", 0.5, 0.0, 0.152], ["C", 0.0, 0.5, 1.3], ["C", 0.0, 0.3167, 3.228], ["C", 0.0, 0.6833, 3.228], ["C", 0.0, 0.5, 3.954], ["N", 0.0, 0.3983, -2.175], ["N", 0.0, 0.6017, -2.175], ["N", 0.315, 0.0, -1.899], ["N", 0.685, 0.0, -1.899], ["N", 0.0, 0.3305, -0.91], ["N", 0.0, 0.6695, -0.91], ["N", 0.3305, 0.0, 0.91], ["N", 0.6695, 0.0, 0.91], ["N", 0.0, 0.315, 1.899], ["N", 0.0, 0.685, 1.899], ["N", 0.3983, 0.0, 2.175], ["N", 0.6017, 0.0, 2.175], ["H", 0.5, 0.0, -5.035], ["H", 0.1669, 0.0, -3.717], ["H", 0.8331, 0.0, -3.717], ["H", 0.0, 0.1669, 3.717], ["H", 0.0, 0.8331, 3.717], ["H", 0.0, 0.5, 5.035]], "relaxed_in": "r²SCAN+rVV10"}, "bulk_crystal": {"origin_choice": 2, "cell": {"a": 6.448, "c": 32.548}, "sites": [["Cd", "4a", 0, 0.75, 0.125], ["C", "8e", 0, 0.25, 0.1218], ["C", "8e", 0, 0.25, 0.1665], ["C", "8e", 0, 0.25, 0.2479], ["C", "16h", 0, 0.0661, 0.2258], ["N", "16h", 0, 0.0647, 0.1848], ["N", "16h", 0, 0.0806, 0.0985], ["N", "16h", 0, 0.1484, 0.0596], ["H", "8e", 0, 0.25, 0.2812], ["H", "16h", 0, 0.0828, 0.7588]], "relaxed_in": "r²SCAN+rVV10", "starting_structure": "a measured one from the Crystallography Open Database"}}, "values": {"exfoliation_energy_meV_per_Å2": 19.4, "exfoliation_energy_meV_per_atom": 28, "layer_band_gap_eV": 3.79, "layer_gap_is_direct": null, "layer_least_direct_gap_eV": 3.8, "layer_least_direct_gap_at": "M", "layer_band_gap_hse06_eV": 4.97, "layer_ionisation_energy_eV": 5.86, "layer_electron_affinity_eV": 2.06, "layer_magnetic_order": "none", "layer_thickness_between_outermost_nuclei_Å": 10.07, "layer_strain_when_freed_percent": 0.0, "layer_spacing_in_the_crystal_Å": 8.14, "shortest_contact_between_layers_Å": 2.56}, "ground_state": {"method": "r²SCAN+rVV10", "program": "dft", "energy_above_hull_meV_per_atom": 261, "magnetic_order": "none"}, "notes_on_the_results": {"notes": ["The layer's gap comes out indirect, with its valence top at M and its conduction bottom at a point near k = (0.5, 0.23), but by under 0.1 eV, too little for the method to settle.", "In HSE06, by the DFT code, at the same positions and without spin–orbit coupling, the layer's gap is 4.97 eV, direct or nearly so. The crystal's gap in HSE06 is 4.43 eV."]}, "run_times": {"this_property": ["r²SCAN+rVV10 single point, 10 runs (58 atoms, 32 k-points): 14 to 21 s each on 16 vCPUs (AMD EPYC), summing to 2.9 min.", "r²SCAN+rVV10 single point, 2 runs (29 atoms, 16 k-points, cell with vacuum): 21 s each on 4 vCPUs (AMD EPYC).", "r²SCAN+rVV10 relaxation in a fixed cell, 3 runs: from 15 s (29 atoms, 16 k-points, cell with vacuum, 7 steps) to 27 s (58 atoms, 32 k-points, 5 steps) on 16 vCPUs (AMD EPYC), summing to 58 s.", "r²SCAN+rVV10 single point with band energies, 2 runs (29 atoms, 16 k-points, cell with vacuum): 16 s (bands at 13 k-points) and 23 s (bands at 27 k-points) on 16 vCPUs (AMD EPYC).", "HSE06 single point with band energies (29 atoms, 9 k-points, bands at 6 k-points, cell with vacuum): 27 s on 32 vCPUs (AMD EPYC).", "HSE06 single point with band energies (58 atoms, 9 k-points, bands at 2 k-points): 23 s on 16 vCPUs (AMD EPYC).", "Together these used 95 vCPU-minutes."]}}